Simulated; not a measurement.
{"formula": "Ni(O2)2(SO4)2", "space_group": "P-1", "property": "Bader charges", "method": {"name": "r²SCAN+rVV10, with Bader's analysis of the density", "program": "our DFT code", "known_error": "In our tests on over 100 crystals, our DFT code's and VASP's mean charges of an element differed by 0.01 e in the median, and by about 0.3 e at most, in perchlorates, where our DFT code's match a calculation with all the electrons."}, "notes": ["Sites are numbered by element in the order of the structure's list, and are given only where an element's atoms differ by 0.05 e or more.", "A Bader charge is not an oxidation state: in a salt it's usually smaller, and in an alloy it also counts how the atoms share the space.", "Our own script averages the atoms' charges, and gives any maximum of the density on a bond between two like atoms of a non-metal or metalloid to those atoms.", "Electrons between the atoms, as in an electride, count as an atom's unless the density has a maximum there.", "The remaining notes are on the crystal's structure and ground state.", "r²SCAN+rVV10 can give a metal moments that are too large, or that the real one lacks, and can choose the wrong order."], "caution": "The crystal's structure or ground state is in some doubt; see the notes after the results.", "structure": {"cell": {"a": 4.406, "b": 5.669, "c": 7.889, "alpha": 92.15, "beta": 95.23, "gamma": 96.98}, "sites": [["Ni", "1a", 0, 0, 0], ["S", "2i", 0.6079, 0.2403, 0.8684], ["O", "2i", 0.3302, 0.5635, 0.2355], ["O", "2i", 0.2115, 0.7387, 0.9565], ["O", "2i", 0.2875, 0.9918, 0.1931], ["O", "2i", 0.27, 0.2098, 0.8852], ["O", "2i", 0.117, 0.7685, 0.5702], ["O", "2i", 0.1305, 0.26, 0.5097]], "relaxed_in": "r²SCAN+rVV10", "starting_structure": "a calculated one from the Alexandria database"}, "values": {"mean_charges_e": {"Ni": 1.57, "S": 3.99, "O": -0.8}, "charges_of_unlike_sites_e": {"O1": -1.27, "O2": -1.17, "O3": -1.17, "O4": -1.22, "O5": 0.02, "O6": 0.02}, "mean_basin_volumes_Å3": {"Ni": 7.2, "S": 3.7, "O": 14.9}}, "ground_state": {"method": "r²SCAN+rVV10", "program": "our DFT code", "energy_above_hull_meV_per_atom": 80, "magnetic_order": "antiferromagnetic"}, "notes_on_the_results": {"notes": ["The remaining notes are on the crystal's structure and ground state.", "The crystal's relaxation moved far from the starting structure.", "The crystal's O₂ or O₃ groups have unpaired electrons, which r²SCAN+rVV10 spreads into a band. The superoxides of K, Rb and Cs are really insulators (Kováčik et al., 2012, arXiv:1206.1423), and this crystal may well be one too."]}, "run_times": {"this_property": ["Our DFT code, r²SCAN+rVV10 single point with Bader charges (30 atoms, 252 k-points, spin-polarised): 3.6 min on 16 vCPUs (AMD EPYC)."]}}